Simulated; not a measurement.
{"formula": "Cu4AuGa", "space_group": "Pmmn", "property": "optical response and colour of a metal", "method": {"name": "r²SCAN", "program": "dft", "known_error": "In our tests on 21 metals, its reflectance near 633 nm missed the measured one by 4 percentage points in the median, but by 19 to 28 in copper, TiN and AuAl₂, and in an earlier test by 38 in VN."}, "notes": ["The spectrum is that of independent particles, without local fields or spin–orbit coupling. The free electrons' damping isn't calculated, but taken as 0.1 eV. The transitions between bands are smeared by 0.1 eV, and their lifetimes, which would smooth peaks and dips, are left out.", "A reflectance is a flat surface's at normal incidence, and the colour is that of its mirror reflection in daylight. They and ε are means over polarisations. The film is free-standing and has that mean ε, and the sunlight is AM1.5G. The sphere is far smaller than the wavelength, and a value for a range is a mean over photon energy.", "r²SCAN puts the filled d bands of Cu too high, so any transitions from them begin too low, in a true metal by some tenths of an eV.", "The lowest plasmon is taken as the first energy at which ε₁ rises through zero with an ε₂ under 2, or under 5 if that zero is sharp."], "structure": {"origin_choice": 2, "cell": {"a": 3.676, "b": 7.95, "c": 5.346}, "sites": [["Cu", "4e", 0.25, 0.5746, 0.1185], ["Cu", "4e", 0.25, 0.5846, 0.6318], ["Au", "2a", 0.25, 0.25, 0.6314], ["Ga", "2a", 0.25, 0.25, 0.1257]], "relaxed_in": "r²SCAN", "starting_structure": "a calculated one from the Alexandria database"}, "values": {"unscreened_plasma_energy_of_free_electrons_eV": 7.58, "least_unscreened_plasma_energy_over_polarisations_eV": 7.32, "polarisation_of_plasmon_and_onset": "none, as they are those of the mean ε", "lowest_plasmon_eV": null, "interband_onset_eV": null, "reflectance_percent": {"450 nm": 53, "550 nm": 61, "633 nm": 80, "650 nm": 83}, "permittivity_at_633_nm": {"ε1": -13, "ε2": 6.1}, "interband_ε2": {"0.5 eV": 101, "0.75 eV": 42, "1 eV": 21, "1.25 eV": 12, "1.5 eV": 7.7, "2 eV": 5.6, "3 eV": 9.4, "5 eV": 5.9}, "plasmonic_quality_−ε1/ε2_at_633_nm": 2.1, "colour_CIELAB": {"L*": 84, "a*": 8, "b*": 10, "C*": 13}, "sunlight_absorbed_by_an_opaque_piece_percent": 21, "daylight_through_a_10_nm_film_percent": 42, "width_of_hyperbolic_range_eV": 0.0, "absorption_of_a_small_sphere_in_water_um2_per_um3": {"400 to 700 nm": 24, "700 to 1350 nm": 1.5}, "mean_interband_ε2_from_800_to_2500_nm": 29}, "ground_state": {"method": "r²SCAN", "program": "dft", "energy_above_hull_meV_per_atom": 14, "magnetic_order": "none"}, "notes_on_the_results": {"notes": ["The free electrons' plasma energy is 7.58 eV (7.6 along a, 7.3 along b and 7.8 along c). The mean ε₁ first rises through zero at 10.57 eV, but with an ε₂ of 2.1 that is too damped to count as a plasmon. With such a loss a zero counts only if its width is under a fifth of its energy, and this one's width is more than that energy. The mean ε has no plasmon up to 22 eV.", "Up to 8 eV, the mean ε₂ of the transitions between bands has a local peak of 9.8 at 2.8 eV. It is already over 1 at 0.3 eV, the lowest energy that is looked at, so no onset is given.", "The absorption of a small sphere of it in water has no strong, clear peak between 0.5 and 5 eV, but rises to 81 μm² per μm³ by 5 eV. The sphere's plasmon needs ε₁ near −3.5 and a small ε₂."]}, "run_times": {"this_property": ["r²SCAN single point with independent-particle optics (12 atoms, 360 k-points, 90-point k-mesh for the optics, 160 bands, k·p interpolation between the k-points): 2.1 min on 4 vCPUs (AMD EPYC)."]}}